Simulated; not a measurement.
{"series": "Interstitials at the perfect screw dislocation (glide set) in Ge", "what_changes": "the defect", "about": "These values are gathered from the members' own records, and the series may have further members that aren't given here. A pair of members is compared in the methods that have both. The methods disagree on it if two put it in opposite orders, each by more than any stated margin, and it's otherwise too close to tell if one is within that margin. Signs are counted likewise. A percentage is null where the mean size is within the margin. Agreement between methods doesn't show that they're right.", "quantities": [{"quantity": "the binding energy at the best place found, with the Fermi level at mid-gap unless a note says otherwise, in eV (positive for attraction)", "methods_and_checks": ["Plane-wave PAW DFT, on periodic arrays of dislocations 1 to 4 nm apart. r²SCAN relaxed the structures, and the other methods are single points. This kind of calculation missed its small check against measurements. In Si, r²SCAN binds neutral O 44% and neutral B 90% more strongly than measured, and neutral Au 53% more weakly, though measurements average over sites. A weaker check of sites, mostly against images of nitride alloys, passed with 9 of 10: in eight cases in GaN, AlN and diamond (four from one experiment) r²SCAN puts the solute on the observed side of the core, as its size alone would, and in GaN it picks the dislocation that gathers more Al, but not the one that gathers more Mg. Binding energies in other hosts, and the charge levels, are unchecked."], "members": [{"member": "H", "note": "Its charge is 0 at the core and +1 in the perfect crystal. Its Fermi level is 48% of the way up the gap. In r²SCAN the clean cell would itself take up charge at that Fermi level, so the neutral line isn't the true reference there. Its record lists other doubts.", "r²SCAN": 0.86, "HSE06": 0.84, "dielectric-dependent r²SCAN hybrid": 0.88}, {"member": "He", "note": "Its Fermi level is 48% of the way up the gap. In r²SCAN the clean cell would itself take up charge at that Fermi level, so the neutral line isn't the true reference there. Its record lists other doubts.", "r²SCAN": 0.52, "HSE06": 0.5, "dielectric-dependent r²SCAN hybrid": 0.52}, {"member": "Li", "note": "Its charge is +1 at the core and +1 in the perfect crystal. Its Fermi level is 48% of the way up the gap. In r²SCAN the clean cell would itself take up charge at that Fermi level, so the neutral line isn't the true reference there. Its record lists other doubts.", "r²SCAN": 0.43, "HSE06": 0.4, "dielectric-dependent r²SCAN hybrid": 0.42}, {"member": "B", "note": "Its charge is −1 at the core and +1 in the perfect crystal. Its Fermi level is 48% of the way up the gap. In r²SCAN the clean cell would itself take up charge at that Fermi level, so the neutral line isn't the true reference there. Its record lists other doubts.", "r²SCAN": 2.62, "HSE06": 2.75, "dielectric-dependent r²SCAN hybrid": 2.63}, {"member": "C", "note": "Its Fermi level is 48% of the way up the gap. In r²SCAN the clean cell would itself take up charge at that Fermi level, so the neutral line isn't the true reference there. Its record lists other doubts.", "r²SCAN": 2.32, "HSE06": 2.44, "dielectric-dependent r²SCAN hybrid": 2.32}, {"member": "N", "note": "Its charge is −1 at the core and −1 in the perfect crystal. Its Fermi level is 48% of the way up the gap. In r²SCAN the clean cell would itself take up charge at that Fermi level, so the neutral line isn't the true reference there. Its record lists other doubts.", "r²SCAN": 1.96, "HSE06": 2.02, "dielectric-dependent r²SCAN hybrid": 1.98}, {"member": "O", "note": "Its Fermi level is 48% of the way up the gap. In r²SCAN the clean cell would itself take up charge at that Fermi level, so the neutral line isn't the true reference there. Its record lists other doubts.", "r²SCAN": 1.28, "HSE06": 1.31, "dielectric-dependent r²SCAN hybrid": 1.31}, {"member": "F", "note": "Its charge is +1 at the core and −1 in the perfect crystal. Its Fermi level is 48% of the way up the gap. In r²SCAN the clean cell would itself take up charge at that Fermi level, so the neutral line isn't the true reference there. Its record lists other doubts.", "r²SCAN": 0.78, "HSE06": 0.82, "dielectric-dependent r²SCAN hybrid": 0.82}, {"member": "Na", "note": "Its charge is +1 at the core and +1 in the perfect crystal. Its Fermi level is 48% of the way up the gap. In r²SCAN the clean cell would itself take up charge at that Fermi level, so the neutral line isn't the true reference there. Its record lists other doubts.", "r²SCAN": 1.1, "HSE06": 1.1, "dielectric-dependent r²SCAN hybrid": 1.1}, {"member": "Cl", "note": "Its charge is +1 at the core and +1 in the perfect crystal. Its Fermi level is 48% of the way up the gap. In r²SCAN the clean cell would itself take up charge at that Fermi level, so the neutral line isn't the true reference there. Its record lists other doubts.", "r²SCAN": 2.5, "HSE06": 2.49, "dielectric-dependent r²SCAN hybrid": 2.54}, {"member": "Ti", "note": "Its charge is −1 at the core and +1 in the perfect crystal. Its Fermi level is 48% of the way up the gap. In r²SCAN the clean cell would itself take up charge at that Fermi level, so the neutral line isn't the true reference there. Its record lists other doubts.", "r²SCAN": 1.2, "HSE06": 1.07, "dielectric-dependent r²SCAN hybrid": 1.14}, {"member": "Fe", "note": "Its charge is +1 at the core and +1 in the perfect crystal. Its Fermi level is 48% of the way up the gap. In r²SCAN the clean cell would itself take up charge at that Fermi level, so the neutral line isn't the true reference there. Its record lists other doubts.", "r²SCAN": 0.62, "HSE06": 0.64, "dielectric-dependent r²SCAN hybrid": 0.65}, {"member": "Co", "note": "Its charge is −1 at the core and +1 in the perfect crystal. Its Fermi level is 48% of the way up the gap. In r²SCAN the clean cell would itself take up charge at that Fermi level, so the neutral line isn't the true reference there. Its record lists other doubts.", "r²SCAN": 0.81, "HSE06": 0.58, "dielectric-dependent r²SCAN hybrid": 0.73}, {"member": "Ni", "note": "Its Fermi level is 48% of the way up the gap. In r²SCAN the clean cell would itself take up charge at that Fermi level, so the neutral line isn't the true reference there. Its record lists other doubts.", "r²SCAN": 0.78, "HSE06": 0.66, "dielectric-dependent r²SCAN hybrid": 0.76}, {"member": "Cu", "note": "Its charge is +1 at the core and +1 in the perfect crystal. Its Fermi level is 48% of the way up the gap. In r²SCAN the clean cell would itself take up charge at that Fermi level, so the neutral line isn't the true reference there. Its record lists other doubts.", "r²SCAN": 0.6, "HSE06": 0.6, "dielectric-dependent r²SCAN hybrid": 0.58}, {"member": "Ge", "note": "Its Fermi level is 48% of the way up the gap. In r²SCAN the clean cell would itself take up charge at that Fermi level, so the neutral line isn't the true reference there. Its record lists other doubts.", "r²SCAN": 2.56, "HSE06": 2.49, "dielectric-dependent r²SCAN hybrid": 2.61}, {"member": "Pd", "note": "Its Fermi level is 48% of the way up the gap. In r²SCAN the clean cell would itself take up charge at that Fermi level, so the neutral line isn't the true reference there. Its record lists other doubts.", "r²SCAN": 1.19, "HSE06": 1.15, "dielectric-dependent r²SCAN hybrid": 1.19}, {"member": "Ag", "note": "Its charge is +1 at the core and +1 in the perfect crystal. Its Fermi level is 48% of the way up the gap. In r²SCAN the clean cell would itself take up charge at that Fermi level, so the neutral line isn't the true reference there. Its record lists other doubts.", "r²SCAN": 1.35, "HSE06": 1.27, "dielectric-dependent r²SCAN hybrid": 1.35}], "agreement": {"margin": 0.03, "all methods": {"on_each_member's_sign": {"agree": 18, "disagree": 0}, "on_each_pair's_order": {"agree": 140, "disagree": 2, "too_close_to_tell": 11}}, "HSE06 against r²SCAN": {"on_each_member's_sign": {"agree": 18, "disagree": 0}, "on_each_pair's_order": {"agree": 141, "disagree": 2, "too_close_to_tell": 10}, "mean_difference": -0.0194, "mean_absolute_difference_as_percent_of_the_mean_size": 4.9, "mean_absolute_difference_in_changes_between_members_as_percent_of_their_mean_size": 11.7}, "dielectric-dependent r²SCAN hybrid against r²SCAN": {"on_each_member's_sign": {"agree": 18, "disagree": 0}, "on_each_pair's_order": {"agree": 147, "disagree": 0, "too_close_to_tell": 6}, "mean_difference": 0.00278, "mean_absolute_difference_as_percent_of_the_mean_size": 1.8, "mean_absolute_difference_in_changes_between_members_as_percent_of_their_mean_size": 4.4}}}]}